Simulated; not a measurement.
{"formula": "La4InSbS9", "space_group": "P4_12_12", "property": "a calculation that gave no result", "of": "the band gap in LAK, TASK, mTASK or HLE17, semilocal stand-ins for a hybrid", "method": {"name": "a meta-GGA made for gaps, starting from the crystal as relaxed in r²SCAN", "program": "VASP 6.6.1", "settings": {"functional": "LAK"}, "in_general": "Each meta-GGA is self-consistent on the ground state's structure and magnetic order, without spin–orbit coupling. Against measured gaps, our mean signed errors for s–p semiconductors and for insulators over 4.5 eV were: TASK +0.1 and −0.5 eV, mTASK +0.4 and +0.5, LAK −0.2 and −2.4, HLE17 −0.3 and −1.7, and r²SCAN −0.6 and −2.5. All were low for oxides with empty d shells, and TASK averaged −0.7 in oxides and fluorides. VASP gives the levels, and our own scripts find the band edges. Any check in GPAW calls Libxc through a wrapper of our own for LAK and HLE17, and makes some of its PAW files afresh."}, "notes": ["Its times may leave out other runs that it had begun."], "structure": {"cell": {"a": 10.36, "c": 28.413}, "sites": [["La", "8b", 0.0007, 0.2333, 0.1991], ["La", "8b", 0.0101, 0.351, 0.0517], ["La", "8b", 0.0566, 0.7279, 0.9072], ["La", "8b", 0.06, 0.2748, 0.9105], ["In", "8b", 0.0122, 0.7966, 0.0468], ["Sb", "8b", 0.0085, 0.1346, 0.6935], ["S", "4a", 0.1813, 0.1813, 0], ["S", "4a", 0.8095, 0.8095, 0], ["S", "8b", 0.0033, 0.6049, 0.0981], ["S", "8b", 0.0001, 0.4967, 0.717], ["S", "8b", 0.0049, 0.983, 0.103], ["S", "8b", 0.0108, 0.1727, 0.7877], ["S", "8b", 0.0194, 0.8134, 0.8001], ["S", "8b", 0.1744, 0.7017, 0.626], ["S", "8b", 0.1869, 0.2991, 0.1273], ["S", "8b", 0.1941, 0.7982, 0.5049]], "relaxed_in": "r²SCAN", "starting_structure": "a measured one from the Crystallography Open Database"}, "notes_on_the_results": {"notes": ["It was stopped before it finished."]}, "run_times": {"this_calculation": ["VASP, LAK ground state and band-edge search, unfinished (120 atoms, 9 k-points): 20 h on 60 vCPUs (Intel Xeon)."]}}